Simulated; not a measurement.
{"formula": "TiPd3In2", "space_group": "Cmmm", "property": "orbital make-up of the electronic states", "method": {"name": "r²SCAN, with Löwdin's projections of the states", "program": "our DFT code", "known_error": "In our tests on 61 crystals, our DFT code and VASP agreed within 0.05 eV on a centre and 1 point on a share nine times in ten, but another choice of orbitals often changes a share by 10 to 60% of itself, and typically moves a centre by 0.1 eV, or by 0.3 for an early metal's d and 0.7 for a metal's p."}, "notes": ["Our DFT code projects the states on free atoms' orbitals, made orthogonal by Löwdin's method, and our own script averages over energy, so counts and shares are approximate.", "A shell's centre is the mean energy of the middle 80% of its filled states, over all its element's atoms, and its marks are the means around their 10% and 90% points. Its count includes its share of the bonds, so a formally empty shell has one too.", "Energies are from the Fermi level, and states are counted down to −12 eV, or −17 for Ti 3d, In 5s and In 5p. A shell may have gaps between its marks, so its centre is a mean and needn't be a level. Weight in a distant band can pull a mark far out, and the centre too.", "Densities of states are of both spins, and are converged to about 5%, except beside narrow peaks and in dips. Those at the Fermi level are averaged over about 0.1 eV, so beside a steep edge they take in its tail.", "The rest of the states lies in shells that aren't named, such as most elements' outer s, or in no orbital, as between the atoms. Most metals' empty p shells aren't projected on, so their neighbours' counts and shares take in part of that weight.", "These states are calculated without spin–orbit coupling, which would split In 5p."], "structure": {"cell": {"a": 4.579, "b": 13.796, "c": 6.428}, "sites": [["Ti", "4i", 0, 0.1627, 0], ["Pd", "4k", 0, 0, 0.2449], ["Pd", "8n", 0, 0.3233, 0.2228], ["In", "2b", 0.5, 0, 0], ["In", "2c", 0.5, 0, 0.5], ["In", "4j", 0, 0.1675, 0.5]], "relaxed_in": "r²SCAN", "starting_structure": "a calculated one from the Alexandria database"}, "values": {"filled_shells": {"Ti 3d": {"electrons_per_atom": 2.7, "centre_eV": -2.41, "lower_mark_eV": -4.9, "upper_mark_eV": -0.3}, "Pd 4d": {"electrons_per_atom": 9.3, "centre_eV": -3.6, "lower_mark_eV": -4.9, "upper_mark_eV": -2.1}, "In 5s": {"electrons_per_atom": 1.1, "centre_eV": -6.52, "lower_mark_eV": -8.8, "upper_mark_eV": -1.8}, "In 5p": {"electrons_per_atom": 2.2, "centre_eV": -3.55, "lower_mark_eV": -7.1, "upper_mark_eV": -0.6}}, "states_at_the_fermi_level_per_eV_per_atom": 0.37, "mean_states_per_eV_per_atom_in_ranges_from_the_fermi_level": {"−1.5 to 0 eV": 0.51, "−0.3 to 0 eV": 0.45, "0 to 0.3 eV": 0.41, "0 to 1.5 eV": 0.79}, "shares_at_the_fermi_level_percent": {"Ti 3d": 43, "Pd 4d": 21, "In 5p": 20, "In 5s": 4, "the rest": 11}, "states_at_the_fermi_level_per_eV_per_atom_of_its_element": {"Ti 3d": 0.96, "Pd 4d": 0.16, "In 5s": 0.049, "In 5p": 0.22}}, "ground_state": {"method": "r²SCAN", "program": "our DFT code", "energy_above_hull_meV_per_atom": 4, "magnetic_order": "none"}, "notes_on_the_results": {"notes": ["Within 1.5 eV of the Fermi level the density of states, per eV and atom and averaged over about 0.1 eV, is highest (1.19) at +1.40 eV. Within 1.5 eV of the Fermi level it is lowest (0.25) at the lower end of that range."]}, "run_times": {"this_property": ["Our DFT code, r²SCAN single point with density of states (12 atoms, 384 k-points, 2,250-point k-mesh for the density of states): 40 s on 16 vCPUs (AMD EPYC)."]}}